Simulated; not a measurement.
{"formula": "Mn3Fe", "space_group": "Pmmm", "property": "relaxed structure and formation energy", "method": {"name": "r²SCAN", "program": "dft", "known_error": "On magnetic metals in our tests, it missed measured formation enthalpies by 0.08 eV per atom and volumes by 2% on average. Its competing phases and elements may have used one too. Put on one zero, their energies agreed within 0.13 meV per atom in nine of ten, but about one magnetic run in fifty ended in another state."}, "notes": ["The hull is built from a list of measured and predicted phases of these elements, in the same method. Most of those were relaxed by a learned potential and then loosely by DFT, which in a few left the potential's cell as it was.", "In our tests the cohesive energies of 22 transition metals missed by 0.4 eV per atom on average, and a compound carries its elements' errors in proportion.", "The states at the Fermi level are averaged over about 0.1 eV.", "A label such as Mn1 counts that element's sites, in the structure's order.", "The formation energy is relative to antiferromagnetic δ-Mn (lower in r²SCAN than its usual form) and ferromagnetic bcc Fe.", "r²SCAN puts the magnetic metals Cr, Fe and Co too low in energy beside many of their compounds, so one that has been made can seem unstable, most of all where that element is among its competing phases. In our tests, the formation energies of CoSb, Co₂P, Zr₂Co, HfCo₂, FeGe, FeSi and Cr₃Si lay about 0.1 to 0.2 eV per atom above measured ones, but those of Pt's alloys with Cr or Fe (CrPt₃, FePt, FePt₃ and Fe₃Pt) lay about as far below.", "r²SCAN can give a metal moments that are too large, or that the real one lacks, and can choose the wrong order.", "r²SCAN's large moments on Mn made several metals' volumes over 5% too large in our tests."], "caution": "Some of these results are doubtful; see the notes after them.", "structure": {"cell": {"a": 2.854, "b": 3.25, "c": 5.704}, "sites": [["Mn", "1a", 0, 0, 0], ["Mn", "2t", 0.5, 0.5, 0.2575], ["Fe", "1c", 0, 0, 0.5]], "relaxed_in": "r²SCAN", "before_relaxation": {"source": "a calculated one from the Materials Project", "space_group": "Pmmm", "cell": {"a": 2.693, "b": 3.765, "c": 5.277}, "sites": [["Mn", "1a", 0, 0, 0], ["Mn", "2t", 0.5, 0.5, 0.2539], ["Fe", "1c", 0, 0, 0.5]]}}, "values": {"formation_energy_eV_per_atom": 0.04, "energy_above_hull_meV_per_atom": 40, "cohesive_energy_eV_per_atom": 3.55, "band_gap_eV": 0.0, "states_at_fermi_level_per_eV_per_atom": 0.66, "unenhanced_sommerfeld_coefficient_mJ_per_K2_per_mol_of_atoms": 1.55, "density_g_per_cm3": 6.92, "volume_Å3_per_atom": 13.23, "magnetic_order": "ferrimagnetic", "kind_of_order_is_decided_in_this_method": true, "net_moment_μB_per_formula_unit": 5.56, "dimensions_of_bonding": 3, "is_polar": false, "nearest_neighbours_Å": {"Mn–Fe": 2.57, "Mn–Mn": 2.61}, "neighbours": {"Mn1": "10 Mn (8 at 2.61 and 2 at 2.85 Å) and 2 Fe at 2.85 Å", "Mn2": "4 Fe at 2.57 Å and 8 Mn at 2.61 to 2.94 Å", "Fe": "10 Mn (8 at 2.57 and 2 at 2.85 Å) and 2 Fe at 2.85 Å"}, "lowest_mixture_of_other_formulas": [{"formula": "Mn", "share_of_atoms": 0.75}, {"formula": "Fe", "share_of_atoms": 0.25}], "energy_above_that_mixture_meV_per_atom": 40}, "notes_on_the_results": {"notes": ["DFT reaches this structure both by itself and after a learned potential has taken the relaxation's first steps. No distortion of lower symmetry was looked for, except any that an order of spins or orbitals brings, so the crystal may be unstable against one.", "The crystal's relaxation moved far from the starting structure.", "Another structure of this formula, one built by analogy with a form of Mn₃Co, in space group Cmcm, lies 42 meV per atom above the crystal."]}, "run_times": {"relaxation_and_ground_state": ["r²SCAN single point (4 atoms, 210 k-points, spin-polarised): 37 s on 4 vCPUs (Intel Xeon 6975P-C).", "r²SCAN relaxation, 9 runs (spin-polarised): from 10 s (4 atoms, 280 k-points, 5 steps) to 2.1 min (4 atoms, 3,840 k-points, 7 steps) on 4 vCPUs, summing to 6.8 min.", "r²SCAN relaxation, 12 runs (spin-polarised): from 9 s (4 atoms, 700 k-points, 5 steps) to 87 s (8 atoms, 1,920 k-points, 9 steps) on 16 vCPUs, summing to 4.8 min.", "r²SCAN relaxation, 2 runs (spin-polarised, 6 steps): 4 s (8 atoms, 350 k-points) and 5 s (4 atoms, 3,564 k-points) on one H100 GPU.", "r²SCAN single point, 54 runs (spin-polarised): from 5 s (4 atoms, 700 k-points, light settings) to 95 s (8 atoms, 1,920 k-points) on 4 vCPUs, summing to 14 min.", "r²SCAN single point, 20 runs (8 atoms, spin-polarised, light settings): from 4 s (400 k-points) to 28 s (350 k-points) on 16 vCPUs, summing to 3.2 min.", "r²SCAN single point (8 atoms, 400 k-points, spin-polarised, light settings): 3 s on one H100 GPU.", "r²SCAN single point with band energies (4 atoms, 3,840 k-points, bands at 584 k-points, spin-polarised): 29 s on 4 vCPUs (Intel Xeon 6975P-C).", "Together these used 3.6 vCPU-hours and 12 s of an H100."]}}